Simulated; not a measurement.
{"formula": "BaGa2SiSe6", "space_group": "P1", "property": "phonon spectrum", "method": {"name": "harmonic phonons by finite displacements in r²SCAN+rVV10", "program": "The DFT code for the forces and phonopy 4.13 for the dynamical matrices, with our own scripts for the force constants, their interpolation and the sums", "known_error": "In our tests of r²SCAN on insulators without moments, the highest optical frequency at Γ, without any longitudinal shift, was typically 1.3% from the measured one (91 crystals) and the entropy at 298 K 1.2% (62), with nine in ten within about 6 and 4%, but one soft polar mode was 30% too low. Those tests had phonopy's usual interpolation, and not this one, which hasn't been tested against measurement. It's least sure for the softest sound waves, which it can make too stiff or too soft, and so for the displacements, above all in layers, chains or molecules."}, "notes": ["The force constants are from frozen waves at 8 distinct wavevectors, on a superlattice that is at least 12 Å across.", "The LO–TO splitting is from Born charges and ε∞ found by perturbation theory with r²SCAN.", "The optical frequencies at Γ are without the shift of the longitudinal modes.", "The sums over the modes are given whether or not the crystal survives to each temperature, and leave out anharmonicity and thermal expansion.", "An instability between the calculated wavevectors could be missed, as could a weak one to a uniform strain.", "The Debye temperature is that of a Debye spectrum with the same mean frequency, and can lie far from the usual one, which rests on the sound waves.", "Wavevectors q are in the reciprocal axes of the conventional cell.", "The remaining notes are on the crystal's structure and ground state.", "The gap in r²SCAN+rVV10 is typically 20 to 30% too narrow, by our tests."], "structure": {"cell": {"a": 6.411, "b": 6.518, "c": 6.644, "alpha": 98.99, "beta": 103.7, "gamma": 98.1}, "sites": [["Ba", "1a", 0, 0, 0], ["Ga", "1a", 0.5352, 0.395, 0.8318], ["Ga", "1a", 0.7988, 0.5354, 0.423], ["Si", "1a", 0.3809, 0.8255, 0.5637], ["Se", "1a", 0.1252, 0.5983, 0.2958], ["Se", "1a", 0.244, 0.131, 0.5821], ["Se", "1a", 0.4367, 0.7412, 0.8892], ["Se", "1a", 0.5724, 0.2576, 0.1487], ["Se", "1a", 0.6999, 0.8804, 0.4719], ["Se", "1a", 0.8844, 0.4487, 0.7651]], "relaxed_in": "r²SCAN+rVV10", "starting_structure": "a calculated one from the Materials Project"}, "values": {"has_imaginary_modes": false, "highest_frequency_cm-1": 448, "optical_frequencies_at_gamma_cm-1": [51, 53, 60, 73, 80, 82, 88, 92, 94, 109, 120, 122, 128, 142, 146, 190, 200, 222, 225, 236, 251, 253, 264, 272, 405, 426, 436], "highest_longitudinal_frequency_at_gamma_cm-1": 446, "frequencies_at_zone_boundary_cm-1": {"q = (0, 0, 1/2)": [26, 41, 45, 51, 57, 62, 67, 78, 87, 89, 96, 99, 102, 106, 122, 125, 146, 149, 192, 198, 222, 228, 238, 248, 261, 271, 278, 405, 429, 448], "q = (1/2, 0, 0)": [35, 40, 43, 52, 60, 63, 66, 78, 87, 91, 95, 99, 106, 112, 114, 125, 143, 148, 192, 198, 221, 235, 238, 251, 254, 266, 275, 411, 436, 444], "q = (0, 1/2, 1/2)": [38, 47, 51, 56, 60, 65, 67, 75, 83, 89, 95, 102, 105, 110, 113, 129, 132, 153, 188, 196, 220, 228, 242, 249, 258, 273, 276, 413, 427, 447], "q = (0, 1/2, 0)": [38, 44, 44, 52, 59, 61, 71, 76, 84, 89, 94, 100, 104, 109, 117, 129, 139, 152, 188, 202, 222, 225, 240, 250, 260, 267, 277, 418, 426, 442], "q = (1/2, 1/2, 0)": [40, 45, 51, 55, 63, 66, 69, 78, 83, 87, 93, 103, 107, 108, 121, 124, 134, 150, 188, 202, 216, 233, 242, 248, 256, 267, 274, 418, 433, 444], "q = (1/2, 0, 1/2)": [41, 47, 54, 57, 61, 64, 68, 78, 84, 88, 94, 100, 102, 108, 116, 125, 144, 146, 191, 198, 220, 231, 239, 248, 256, 274, 275, 410, 438, 442], "q = (1/2, 1/2, 1/2)": [46, 49, 53, 60, 65, 68, 74, 78, 81, 92, 93, 100, 102, 111, 112, 123, 133, 149, 188, 199, 218, 230, 244, 249, 252, 273, 276, 417, 434, 444]}, "dispersion_cm-1": {"(ζ, 0, 0)": {"ζ = 0": [0, 0, 0, 52, 54, 67, 74, 80, 82, 89, 94, 94, 111, 120, 122, 131, 142, 147, 190, 200, 223, 233, 237, 252, 255, 265, 277, 405, 434, 441], "ζ = 1/4*": [21, 28, 44, 51, 56, 65, 69, 79, 84, 86, 93, 97, 109, 115, 120, 128, 143, 148, 192, 199, 222, 233, 238, 252, 254, 265, 276, 408, 435, 442], "ζ = 1/2": [35, 40, 43, 52, 60, 63, 66, 78, 87, 91, 95, 99, 106, 112, 114, 125, 143, 148, 192, 198, 221, 235, 238, 251, 254, 266, 275, 411, 436, 444]}, "(0, ζ, 0)": {"ζ = 0": [0, 0, 0, 51, 60, 64, 74, 80, 82, 88, 93, 95, 110, 121, 126, 128, 142, 146, 190, 200, 223, 225, 240, 252, 260, 265, 277, 416, 426, 436], "ζ = 1/4*": [24, 29, 45, 50, 58, 65, 70, 75, 83, 88, 91, 99, 104, 116, 121, 129, 143, 149, 189, 201, 222, 226, 240, 252, 260, 266, 277, 417, 426, 439], "ζ = 1/2": [38, 44, 44, 52, 59, 61, 71, 76, 84, 89, 94, 100, 104, 109, 117, 129, 139, 152, 188, 202, 222, 225, 240, 250, 260, 267, 277, 418, 426, 442]}, "(0, 0, ζ)": {"ζ = 0": [0, 0, 0, 52, 54, 65, 75, 81, 82, 89, 93, 96, 111, 120, 122, 130, 142, 146, 190, 200, 222, 226, 239, 251, 258, 268, 280, 405, 426, 446], "ζ = 1/4*": [17, 28, 45, 51, 54, 63, 68, 80, 82, 86, 95, 100, 105, 113, 122, 128, 145, 148, 191, 199, 222, 227, 238, 249, 259, 270, 279, 405, 427, 447], "ζ = 1/2": [26, 41, 45, 51, 57, 62, 67, 78, 87, 89, 96, 99, 102, 106, 122, 125, 146, 149, 192, 198, 222, 228, 238, 248, 261, 271, 278, 405, 429, 448]}}, "density_of_states": {"bin_width_cm-1": 25, "percent_of_modes": [1, 8, 15, 16, 12, 8, 1, 6, 4, 9, 9, 2, 0, 0, 0, 0, 3, 7]}, "mean_frequency_cm-1": 166, "mean_frequency_by_element_cm-1": {"Ba": 55, "Ga": 181, "Si": 374, "Se": 145}, "debye_temperature_of_the_mean_frequency_K": 319, "widest_gap_cm-1": 125, "branch_groups": [{"branches": 18, "range_cm-1": [0, 153], "kinetic_energy_percent": {"Se": 66, "Ba": 17, "Ga": 15}}, {"branches": 2, "range_cm-1": [187, 202], "kinetic_energy_percent": {"Se": 96}}, {"branches": 7, "range_cm-1": [216, 280], "kinetic_energy_percent": {"Se": 54, "Ga": 46}}, {"branches": 1, "range_cm-1": [405, 418], "kinetic_energy_percent": {"Si": 82, "Se": 17}}, {"branches": 2, "range_cm-1": [426, 448], "kinetic_energy_percent": {"Si": 83, "Se": 16}}], "zero_point_energy_meV_per_atom": 30.9, "vibrational_free_energy_meV_per_atom": {"50 K": 30, "100 K": 24, "200 K": 1, "298 K": -32, "600 K": -178, "1000 K": -431}, "vibrational_entropy_J_per_K_mol_atoms": {"50 K": 6.1, "100 K": 15.1, "200 K": 28.4, "298 K": 37.3, "600 K": 54.1, "1000 K": 66.7}, "isochoric_heat_capacity_J_per_K_mol_atoms": {"50 K": 9.6, "100 K": 16.3, "200 K": 21.5, "298 K": 23.2, "600 K": 24.5, "1000 K": 24.8}, "isochoric_specific_heat_at_298_K_J_per_g_K": 0.298, "mean_on_site_force_constant_N_per_m": {"Ba": 28, "Ga": 165, "Si": 256, "Se": 130}, "rms_displacement_along_one_axis_at_298_K_Å": {"Ba": 0.149, "Ga": 0.106, "Si": 0.099, "Se": 0.111}, "rms_displacement_along_one_axis_at_0_K_Å": {"Ba": 0.049, "Ga": 0.044, "Si": 0.049, "Se": 0.045}, "rms_displacement_by_axis_at_298_K_Å": {"Ba": {"a": 0.149, "b": 0.151, "c": 0.15}, "Ga": {"a": 0.112, "b": 0.105, "c": 0.105}, "Si": {"a": 0.097, "b": 0.099, "c": 0.105}, "Se": {"a": 0.114, "b": 0.11, "c": 0.111}}}, "ground_state": {"method": "r²SCAN+rVV10", "program": "dft", "energy_above_hull_meV_per_atom": 0, "magnetic_order": "none"}, "notes_on_the_results": {"notes": ["For the interpolation, each force constant, apart from the dipoles' part, which is summed by Ewald's method, is shared among its pair's periodic images, with weights that fall as the seventh power of their distance, and the shares are then adjusted to meet Born and Huang's conditions of rotational invariance and zero stress. That leaves the modes at the superlattice's own wavevectors as they were calculated.", "The zone's boundary is listed only where a wave doubles the cell. The softest mode there has 54% of its kinetic energy on Se, 28% on Ba and 15% on Ga, and moves the atoms mostly along a. Ba moves furthest.", "The dispersion's lines are in the reciprocal axes of the conventional cell, and run from Γ up to the wave that doubles the primitive cell. A point with * is interpolated, which is least sure for the lowest branches, and can make a real mode imaginary, or an imaginary one real. At ζ = 0 the longitudinal modes have their shift for that direction."]}, "run_times": {"this_property": ["r²SCAN+rVV10 single point, 63 runs (10 atoms, 64 k-points): 21 to 29 s each on 4 vCPUs (AMD EPYC), summing to 25 min.", "r²SCAN+rVV10 single point, 217 runs (20 atoms, 32 k-points): 11 to 27 s each on 16 vCPUs (AMD EPYC), summing to 56 min.", "r²SCAN DFPT permittivity and Born charges with their ground state (10 atoms, 60 k-points, further k-points of its own for the field's response): 48 s on 16 vCPUs (AMD EPYC).", "phonopy, phonon spectrum and thermal properties from given force constants (10 atoms): 3 s on 4 vCPUs (AMD EPYC).", "phonopy, phonon spectrum and thermal properties from given force constants (10 atoms): 22 s on 1 vCPU (Intel Xeon).", "phonopy, phonon density of states from given force constants (10 atoms): 8 s on 1 vCPU (Intel Xeon).", "phonopy, phonon dispersion from given force constants (10 atoms): 1 s on 1 vCPU (Intel Xeon).", "Together these used 17 vCPU-hours."]}}